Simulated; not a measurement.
{"formula": "Y3Co2Pt", "space_group": "P4/mmm", "property": "Bader charges", "method": {"name": "r²SCAN, with Bader's analysis of the density", "program": "our DFT code", "known_error": "In our tests on over 100 crystals, our DFT code's and VASP's mean charges of an element differed by 0.01 e in the median, and by about 0.3 e at most, in perchlorates, where our DFT code's match a calculation with all the electrons."}, "notes": ["Sites are numbered by element in the order of the structure's list, and are given only where an element's atoms differ by 0.05 e or more.", "A Bader charge is not an oxidation state: in a salt it's usually smaller, and in an alloy it also counts how the atoms share the space.", "Our own script averages the atoms' charges, and gives any maximum of the density on a bond between two like atoms of a non-metal or metalloid to those atoms.", "Electrons between the atoms, as in an electride, count as an atom's unless the density has a maximum there.", "The values leave out spin–orbit coupling.", "The remaining notes are on the crystal's structure and ground state.", "r²SCAN puts the magnetic metals Cr, Fe and Co too low in energy beside many of their compounds, so one that has been made can seem unstable, most of all where that element is among its competing phases.", "r²SCAN can give a metal moments that are too large, or that the real one lacks, and can choose the wrong order."], "structure": {"cell": {"a": 3.436, "c": 10.193}, "sites": [["Y", "1a", 0, 0, 0], ["Y", "2g", 0, 0, 0.3289], ["Pt", "1d", 0.5, 0.5, 0.5], ["Co", "2h", 0.5, 0.5, 0.1686]], "relaxed_in": "r²SCAN", "starting_structure": "a guess, made by putting other elements into a known structure and scaling its cell"}, "values": {"mean_charges_e": {"Y": 1.53, "Co": -1.41, "Pt": -1.78}, "charges_of_unlike_sites_e": {"Y1": 1.45, "Y2": 1.57}, "mean_basin_volumes_Å3": {"Y": 15.4, "Pt": 27.6, "Co": 23.4}}, "ground_state": {"method": "r²SCAN", "program": "our DFT code", "energy_above_hull_meV_per_atom": 56, "magnetic_order": "ferromagnetic"}, "run_times": {"this_property": ["Our DFT code, r²SCAN single point with Bader charges (6 atoms, 726 k-points, spin-polarised): 70 s on 4 vCPUs (AMD EPYC)."]}}